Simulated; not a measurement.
{"formula": "Li3Ga(BO3)2", "space_group": "P-1", "property": "Bader charges", "method": {"name": "r²SCAN, with Bader's analysis of the density", "program": "our DFT code", "known_error": "In our tests on over 100 crystals, our DFT code's and VASP's mean charges of an element differed by 0.01 e in the median, and by about 0.3 e at most, in perchlorates, where our DFT code's match a calculation with all the electrons."}, "notes": ["Sites are numbered by element in the order of the structure's list, and are given only where an element's atoms differ by 0.05 e or more.", "A Bader charge is not an oxidation state: in a salt it's usually smaller, and in an alloy it also counts how the atoms share the space.", "Our own script averages the atoms' charges, and gives any maximum of the density on a bond between two like atoms of a non-metal or metalloid to those atoms.", "The remaining notes are on the crystal's structure and ground state.", "The gap in r²SCAN is typically 20 to 30% too narrow, by our tests."], "caution": "The crystal's structure or ground state is in some doubt; see the notes after the results.", "values": {"mean_charges_e": {"Li": 0.9, "Ga": 1.97, "B": 2.42, "O": -1.58}, "charges_of_unlike_sites_e": {"O1": -1.52, "O2": -1.66, "O3": -1.55, "O4": -1.67, "O5": -1.53, "O6": -1.58}, "mean_basin_volumes_Å3": {"Li": 3.0, "Ga": 8.6, "B": 1.5, "O": 15.9}}, "structure": {"cell": {"a": 4.924, "b": 6.202, "c": 7.895, "alpha": 74.67, "beta": 90.84, "gamma": 90.46}, "sites": [["Li", "2i", 0.1761, 0.5335, 0.26], ["Li", "2i", 0.1659, 0.2425, 0.6085], ["Li", "2i", 0.3223, 0.4021, 0.9259], ["Ga", "2i", 0.3541, 0.0512, 0.2688], ["B", "2i", 0.1613, 0.8248, 0.9105], ["B", "2i", 0.3408, 0.6742, 0.5703], ["O", "2i", 0.1217, 0.1737, 0.0902], ["O", "2i", 0.2063, 0.5111, 0.6832], ["O", "2i", 0.2236, 0.7833, 0.4078], ["O", "2i", 0.2995, 0.6684, 0.0305], ["O", "2i", 0.2895, 0.9857, 0.778], ["O", "2i", 0.3894, 0.2661, 0.3985]], "relaxed_in": "r²SCAN", "starting_structure": "a calculated one from the Materials Project"}, "ground_state": {"method": "r²SCAN", "program": "our DFT code", "energy_above_hull_meV_per_atom": 14, "magnetic_order": "none"}, "notes_on_the_results": {"notes": ["The remaining notes are on the crystal's structure and ground state.", "The crystal's relaxation moved far from the starting structure."]}, "run_times": {"this_property": ["Our DFT code, r²SCAN single point with Bader charges (24 atoms, 160 k-points): 15 s on 16 vCPUs (AMD EPYC)."]}}